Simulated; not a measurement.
{"formula": "K3PdH5", "space_group": "P4/mbm", "property": "effective masses", "method": {"name": "r²SCAN without spin–orbit coupling or phonons, as the bare bands' conductivity masses, averaged over each edge's carriers at 300 K", "program": "The DFT code and BoltzTraP2 26.3.1", "known_error": "In our tests against HSE06 with spin–orbit coupling, r²SCAN's mean masses were 8% off for the electrons of 12 semiconductors and 13% off for the holes of nine, which were mostly too light."}, "notes": ["A carrier's mass is the harmonic mean over directions.", "The distance to the next band is the least at one k-point, among the states within 0.1 eV of the edge.", "A density-of-states mass gives the effective density of states at 300 K, and can lie under the conductivity mass where a band isn't parabolic.", "The remaining notes are on the crystal's structure and ground state.", "The gap in r²SCAN is typically 20 to 30% too narrow, by our tests."], "structure": {"cell": {"a": 7.347, "c": 5.788}, "sites": [["K", "2a", 0, 0, 0], ["K", "4h", 0.1833, 0.6833, 0.5], ["Pd", "2d", 0, 0.5, 0], ["H", "2b", 0, 0, 0.5], ["H", "8k", 0.3869, 0.8869, 0.1987]], "relaxed_in": "r²SCAN", "starting_structure": "a measured one, of the deuterated compound, from the Crystallography Open Database"}, "values": {"electron_mass_mₑ": 1.1, "electron_masses_by_direction_mₑ": {"in the ab plane": 1.3, "along c": 0.89}, "electron_density_of_states_mass_mₑ": 1.8, "effective_density_of_conduction_states_at_300_K_per_cm3": 6.2e+19, "conduction_bottom_at": "Z", "distance_to_the_next_conduction_band_eV": 0.0, "hole_mass_mₑ": 2.0, "hole_masses_by_direction_mₑ": {"in the ab plane": 1.9, "along c": 2.2}, "hole_density_of_states_mass_mₑ": 1.8, "effective_density_of_valence_states_at_300_K_per_cm3": 6e+19, "valence_top_at": "Z", "distance_to_the_next_valence_band_eV": 0.13}, "ground_state": {"method": "r²SCAN", "program": "dft", "energy_above_hull_meV_per_atom": 0, "magnetic_order": "none"}, "notes_on_the_results": {"notes": ["Two bands meet at the conduction bottom."]}, "run_times": {"this_property": ["r²SCAN single point with band energies (18 atoms, 36 k-points, bands at 27 k-points): 8 s on 4 vCPUs (AMD EPYC).", "r²SCAN single point with band energies, 4 runs (18 atoms, 36 k-points): from 7 s (bands at 133 k-points) to 37 s (bands at 320 k-points) on 16 vCPUs, summing to 59 s.", "BoltzTraP2, band interpolation and Boltzmann transport (18 atoms, 6 bands, 234 irreducible k-points): 3 s on 4 vCPUs (Intel Xeon).", "Together these used 16 vCPU-minutes."]}}